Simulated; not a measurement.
{"formula": "Co3GeSe5", "space_group": "P2/m", "property": "Bader charges", "method": {"name": "r²SCAN, with Bader's analysis of the density", "program": "our DFT code", "known_error": "In our tests on over 100 crystals, our DFT code's and VASP's mean charges of an element differed by 0.01 e in the median, and by about 0.3 e at most, in perchlorates, where our DFT code's match a calculation with all the electrons."}, "notes": ["Sites are numbered by element in the order of the structure's list, and are given only where an element's atoms differ by 0.05 e or more.", "A Bader charge is not an oxidation state: in a salt it's usually smaller, and in an alloy it also counts how the atoms share the space.", "Our own script averages the atoms' charges, and gives any maximum of the density on a bond between two like atoms of a non-metal or metalloid to those atoms.", "Electrons between the atoms, as in an electride, count as an atom's unless the density has a maximum there.", "The remaining notes are on the crystal's structure and ground state.", "Without a U, r²SCAN can turn an insulating sulfide or selenide with moments into a metal, as r²SCAN did GaV₄S₈ in our tests, though most such metals had no gap in HSE06 either.", "r²SCAN can give a metal moments that are too large, or that the real one lacks, and can choose the wrong order."], "values": {"mean_charges_e": {"Co": 0.39, "Ge": 0.37, "Se": -0.31}, "charges_of_unlike_sites_e": {"Co1": 0.55, "Co2": 0.55, "Co3": 0.4, "Co4": 0.23, "Se1": -0.26, "Se2": -0.47, "Se3": -0.29, "Se4": -0.25, "Se5": -0.27}, "mean_basin_volumes_Å3": {"Co": 11.0, "Ge": 16.9, "Se": 20.0}}, "structure": {"cell": {"a": 5.769, "b": 3.595, "c": 14.479, "beta": 90.6}, "sites": [["Co", "1a", 0, 0, 0], ["Co", "1h", 0.5, 0.5, 0.5], ["Co", "2m", 0.0086, 0, 0.664], ["Co", "2n", 0.4968, 0.5, 0.1655], ["Ge", "2m", 0.361, 0, 0.2613], ["Se", "2m", 0.3743, 0, 0.9303], ["Se", "2m", 0.382, 0, 0.5976], ["Se", "2n", 0.1299, 0.5, 0.1003], ["Se", "2n", 0.1289, 0.5, 0.4275], ["Se", "2n", 0.1408, 0.5, 0.7614]], "relaxed_in": "r²SCAN", "starting_structure": "a calculated one from the Alexandria database"}, "ground_state": {"method": "r²SCAN", "program": "our DFT code", "energy_above_hull_meV_per_atom": 26, "magnetic_order": "ferromagnetic"}, "run_times": {"this_property": ["Our DFT code, r²SCAN single point with Bader charges (18 atoms, 308 k-points, spin-polarised): 4.6 min on 16 vCPUs (Intel Xeon)."]}}